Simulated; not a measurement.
{"formula": "LiCoO2", "space_group": "R-3m", "property": "the optical frequencies, with the atoms that move in each", "method": {"name": "lattice dynamics at Γ, starting from the crystal as relaxed in PBE+D3", "program": "our DFT code", "run_in": "PBE+D3", "as_run": ["Our DFT code calculated the vibrations at Γ by perturbation theory in PBE+D3, for the relaxed crystal."], "in_general": "The harmonic frequencies at the zone centre of the primitive cell are calculated in the ground state's own method and magnetic order, for a metal or an insulator. They leave out the longitudinal shift, anharmonicity and the rest of the zone, so they can't show that a crystal is stable. Against 15 or more crystals' measurements, r²SCAN's and HSE06's highest frequency was typically 2 or 3% off, more if soft. Our DFT code gives the force constants, or VASP the forces on displaced atoms, from which our own scripts take them. The scripts impose the crystal's symmetry and the acoustic sum rule, and find the modes."}, "notes": ["Our DFT code calculated the vibrations at Γ by perturbation theory in PBE+D3, for the relaxed crystal."], "structure": {"cell": {"a": 2.827, "c": 13.791}, "sites": [["Li", "3a", 0, 0, 0], ["Co", "3b", 0, 0, 0.5], ["O", "6c", 0, 0, 0.2402]], "relaxed_in": "PBE+D3", "starting_structure": "a measured one from the Crystallography Open Database"}, "values": {"lowest_optical_vibration_at_Γ_in_cm⁻¹": 248, "highest_vibration_at_Γ_without_the_longitudinal_shift_in_cm⁻¹": 585}, "notes_on_the_results": {"notes": ["Optical vibrations at Γ in cm⁻¹, each with the element that has the largest share of its kinetic energy: 248 (×2, 93% Li), 397 (83% Li), 462 (×2, 100% O), 527 (×2, 66% O), 530 (51% O), 585 (100% O). In a polar crystal these are the transverse frequencies.", "Each element's frequency in cm⁻¹, if one of its atoms moved in every primitive cell, all in step, with the other atoms held, as a root mean square over sites and directions: Li 302, Co 320 and O 467. That leaves out the forces between an atom and its own copies, the nearest 2.8 Å away, so an atom that moved alone could be far faster. The root mean square of all the frequencies at Γ, with the three acoustic ones as zero, is 396 cm⁻¹."]}, "run_times": {"this_calculation": ["Our DFT code, PBE+D3 DFPT Γ-point phonons with their ground state (4 atoms, 864 k-points): 9 s on 4 vCPUs (AMD EPYC)."]}}